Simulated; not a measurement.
{"kind": "the pinning of a ferroelectric domain wall by a point defect", "material": "PbTiO₃", "phase": "the tetragonal perovskite (P4mm), whose non-polar parent is cubic", "condition": "a bulk crystal with a and b held at SrTiO₃'s measured lattice constant (doi:10.1007/s002690000103) and c relaxed, as in an epitaxial film", "wall": "180° wall on (100)", "defect": "a vacancy of O, with a charge of +2", "site": "at (0, 0.5, 0.5) of the non-polar parent's cell", "method": "Plane-wave PAW DFT at 0 K, with no applied field and no zero-point energy, in our DFT code, whose builds are named with the runs below. The main method is r²SCAN+rVV10, on whose forces the structures were relaxed. The periodic cell has 180 sites and two walls, and is 35 Å long. Its vectors are held at the clean cell's, midway through a step. The defect repeats every 7.8 Å along the wall, one to 65 Å², and every energy is for that area. A uniform background balances its charge, with no correction. Its images make a charged sheet, whose field can attract a wall that is more polarisable than a domain. One wall was put at 4 places, 3.9 Å apart. At each, the defect began on its own site, wherever the switching had carried that, and its diffusion wasn't searched. Deep in a domain the defect lies 11.7 Å or more from either wall. Each time DFT relaxed it, the learned potential PET-MAD then relaxed 11 shaken copies, and DFT tried the lowest other forms that it found, and those from the wall's other places, if any. A wall's stated distance leaves out any slide or lean of under a fifth of a step. At its lowest place, the host's moves and any empty site count from a clean cell whose wall lies only about there, which can shift them by 0.1 Å or more. A climbing elastic band joins each place to the next. It began on the clean wall's path, and on another too where PET-MAD found a lower one from other orders of the moving rows. The wall was held flat, so that all the rows of atoms in one plane reverse together, and PET-MAD proposed the band's steps. A wall that moves row by row meets lower barriers. The values in r²SCAN, PBEsol, LDA and HSE06 are single points on the main method's structures, which tend to agree better than separate relaxations would. In one test such points' barriers in the LDA and HSE06 changed by 15 mJ/m² with the cell's length, or about a fifth of a typical 180° wall's. Our DFT code's energies are on a shifted 3×3×1 k-mesh, where the relaxations and the images of the bands had 2×2×1, at a cutoff of 540 eV (510 in HSE06). Its search for lower electronic states was on for each of those points, which were closed shells, without spin.", "numerical_checks": "For 55 cases in AlN, GaN and ZnO, a cell of 1.5 or 2 times the area, with longer columns, changed 54 bindings by 0.012 eV on average (7% of their mean size, and 0.15 eV at most, though some under 0.04 eV rose by half or more), and one by 0.22 eV, or 46% (GaN's N vacancy with a charge of +3, which took another form in the wider cell). But the barrier through the defect, less the clean wall's, fell in 46 of the 47 that have one, on average by about 100% of its mean size, and in nine enough to change its sign. For three defects in PbTiO₃, at 2.25 times the area, those two changes were 27% and 87%. For six at HfO₂'s Pbca wall, at twice the area, they were 7% and 104%, and for a charged vacancy the second changed sign. At another of HfO₂'s (010) walls three bindings fell by 8 to 38%, most for a charged vacancy that had held the wall partway through a step. So barriers, and such bindings, hold only for the cell that is named. Other walls of fluorites, and the niobates, hadn't been compared so. In 16 cases VASP's bindings on the same structures differed by 4% on average. Three times as many shaken copies changed none of 15 defects in AlN, HfO₂ and PbTiO₃ by over 1 meV, but shakes can miss a lower form altogether. Only fluorites can have had such starts, and the method says if they did. ", "series": ["The 180° wall on (100), in PbTiO₃, a bulk crystal with a and b held at SrTiO₃'s measured lattice constant (doi:10.1007/s002690000103) and c relaxed, as in an epitaxial film, with a defect at (0, 0.5, 0.5) of the non-polar parent's cell, in a supercell of 180 sites, changing the defect"], "lab_check": "No measured barrier or binding energy was found, nor any directly measured wall energy, so those are unchecked. The check on walls' widths was missed. In the main method PbTiO₃'s 90° wall has a width 2ξ of 3.5 Å, against 10 to 15 Å imaged at room temperature (65 to 77% less), and its energy of 70 mJ/m² is 40% above an estimate from those images (both as quoted in arXiv:cond-mat/0109257). Its 180° wall on SrTiO₃'s lattice goes from −90% to +90% in 1.4 cells, against 2 to 3 (arXiv:2209.01912). BaTiO₃'s 90° wall couldn't be compared, since its unstrained tetragonal phase is unstable at 0 K. PbTiO₃'s c/a is 1.086 in the main method and 1.167 in plain r²SCAN, against 1.064 at room temperature (2 and 10% more; doi:10.1107/S2052520616005114). Fe paired with an oxygen vacancy pins walls more than Nb does, as the hardening of PZT suggests (PMC5458888).", "frame": "The wall lies in the xy plane, with the domain A above it and B below, and a step moves it upwards, so that B grows. From the non-polar parent, A's cations are shifted against its anions towards +x, and B's towards −x, and at a 90° wall both towards +z as well. A row is a line of atoms along x.", "meanings": "The binding energy is how far the lowest of the wall's places lies below the defect deep in the domain that it prefers. It's about zero or negative for a defect that repels the wall. The highest climb is the largest rise from any place to a later one as the wall passes, where steps beyond those calculated are taken to have the clean barrier.", "binding_energy_eV": {"r²SCAN+rVV10": 0.296, "r²SCAN": 0.303, "PBEsol": 0.28, "LDA": 0.328, "HSE06": 0.341}, "energy_deep_in_B_less_that_deep_in_A_eV": {"r²SCAN+rVV10": 0.001, "r²SCAN": 0.001, "PBEsol": 0.001, "LDA": 0.002, "HSE06": 0.002}, "clean_wall's_barrier_eV": {"r²SCAN+rVV10": 0.335, "r²SCAN": 0.349, "PBEsol": 0.336, "LDA": 0.379, "HSE06": 0.417}, "barrier_of_the_step_through_the_defect_upwards_and_downwards_eV": {"r²SCAN+rVV10": [0.444, 0.236], "r²SCAN": [0.462, 0.249], "PBEsol": [0.436, 0.236], "LDA": [0.5, 0.266], "HSE06": [0.565, 0.322]}, "highest_climb_to_pass_the_defect_upwards_and_downwards_eV": {"r²SCAN+rVV10": [0.631, 0.631], "r²SCAN": [0.652, 0.652], "PBEsol": [0.617, 0.616], "LDA": [0.708, 0.706], "HSE06": [0.76, 0.758]}, "agreement": "The methods agree on the sign of the defect's binding energy to the wall, and span 18% of the largest value. The methods include one that is about zero for the barrier of the step through the defect, as the mean of its two directions, less the clean wall's, and span 100% of the largest value. The methods agree on the sign of the highest climb to pass the defect, in the harder direction, less the clean wall's barrier, and span 18% of the largest value.", "as_the_wall_passes": {"states": ["defect deep in A", "wall 3.9 Å below the defect", "top of band 1", "wall 0.0 Å below the defect", "top of band 2", "wall 3.9 Å above the defect", "top of band 3", "wall 7.8 Å above the defect", "defect deep in B"], "energies_eV": {"r²SCAN+rVV10": [0.0, -0.097, 0.139, -0.296, 0.148, -0.088, 0.257, -0.018, 0.001], "r²SCAN": [0.0, -0.099, 0.15, -0.303, 0.159, -0.09, 0.269, -0.018, 0.001], "PBEsol": [0.0, -0.089, 0.147, -0.28, 0.156, -0.08, 0.263, -0.015, 0.001], "LDA": [0.0, -0.101, 0.159, -0.328, 0.172, -0.093, 0.29, -0.02, 0.002], "HSE06": [0.0, -0.108, 0.207, -0.341, 0.224, -0.099, 0.333, -0.021, 0.002]}}, "in_r²SCAN+rVV10": {"clean_wall_energy_mJ_per_m2": 177, "single_domain": {"lattice_Å": {"a": 3.905, "c": 4.133}, "tensile_stress_GPa": {"a": 1.4, "c": 0.0}, "change_of_polarisation_as_the_wall_passes_by_Berry_phases_µC_per_cm2": 180.6}, "deep_in_A": {"a vacancy of O": {"distances_of_the_nearest_counter_ions_from_the_empty_site_Å": [2.19, 2.19, 2.73, 2.74, 3.1, 3.11]}, "furthest_move_of_a_host_atom": "Ti, by 0.26 Å"}, "deep_in_B": {"a vacancy of O": {"distances_of_the_nearest_counter_ions_from_the_empty_site_Å": [2.19, 2.19, 2.74, 2.74, 3.1, 3.1]}, "furthest_move_of_a_host_atom": "Ti, by 0.26 Å"}, "at_the_lowest_of_the_wall's_places": {"a vacancy of O": {"distances_of_the_nearest_counter_ions_from_the_empty_site_Å": [2.17, 2.17, 2.86, 2.87, 2.96, 2.97]}, "furthest_move_of_a_host_atom": "O, by 0.31 Å"}}, "from_the_last_filled_level_to_the_first_empty_one_on_the_k-mesh_deep_in_A_deep_in_B_and_at_the_lowest_place_eV": {"r²SCAN+rVV10": [2.45, 2.45, 2.4], "HSE06": [3.34, 3.34, 3.26], "with_the_walls_and_no_defect": {"r²SCAN+rVV10": 2.45, "HSE06": 3.34}}, "structure_in_r²SCAN+rVV10": {"about": "The atoms within 3.9 Å of the defect at the lowest of the wall's places, in Å from it.", "atoms": ["Ti 0.014 0.080 2.170", "Ti 0.002 0.080 -2.170", "O -1.776 0.070 -1.671", "O 1.788 0.071 1.666", "O 0.136 -1.843 -1.844", "O -0.122 -1.843 1.856", "O 0.138 1.980 -1.841", "O -0.124 1.983 1.856", "O -2.088 0.071 1.881", "O 2.105 0.070 -1.878", "Pb -2.130 -1.896 -0.198", "Pb 2.152 -1.894 0.185", "Pb -2.109 2.062 -0.199", "Pb 2.130 2.062 0.183", "O 0.011 -3.841 0.002"]}, "run_times": ["r²SCAN+rVV10 relaxation of the unit cell in our DFT code, with starts or steps proposed by the learned potential PET-MAD, and its Berry phases, 2 runs (5 atoms): 31 to 37 s each on 8 vCPUs (AMD EPYC).", "r²SCAN+rVV10 relaxations and elastic bands of a clean wall in our DFT code, with starts or steps proposed by the learned potential PET-MAD (45 atoms): 1,074 s on 8 vCPUs (AMD EPYC).", "r²SCAN+rVV10 single points in our DFT code, with a search for lower electronic states (45 atoms): 263 s on 8 vCPUs (AMD EPYC).", "r²SCAN+rVV10 relaxations and elastic bands of the clean wall in the defect's cell, in our DFT code, with starts or steps proposed by the learned potential PET-MAD (180 atoms): 1,959 s on 16 vCPUs (AMD EPYC).", "r²SCAN+rVV10 relaxations of the defect with the wall at one place, in our DFT code, with starts or steps proposed by the learned potential PET-MAD, 6 runs (179 atoms): 270 to 399 s each on 16 vCPUs (AMD EPYC, Intel Xeon).", "r²SCAN+rVV10 relaxations in our DFT code, where the defect's forms at the wall's places differed, from each other's (179 atoms): 430 s on 16 vCPUs (AMD EPYC).", "r²SCAN+rVV10 elastic bands of one step of the wall, in our DFT code, with starts or steps proposed by the learned potential PET-MAD, 3 runs (179 atoms): 1,072 to 3,683 s each on 16 vCPUs (AMD EPYC, Intel Xeon).", "r²SCAN+rVV10 single points in our DFT code, with a search for lower electronic states, 2 runs (179 to 180 atoms): 2,057 to 3,676 s each on 16 vCPUs (AMD EPYC, AMD EPYC 9755).", "r²SCAN single points in our DFT code, with a search for lower electronic states, 2 runs (179 to 180 atoms): 1,977 to 2,791 s each on 16 vCPUs (AMD EPYC, Intel Xeon 6975P-C).", "PBEsol single points in our DFT code, with a search for lower electronic states, 2 runs (179 to 180 atoms): 1,047 to 1,201 s each on 16 vCPUs (AMD EPYC 9755, Intel Xeon).", "LDA single points in our DFT code, with a search for lower electronic states, 2 runs (179 to 180 atoms): 327 to 1,130 s each on 16 vCPUs (AMD EPYC, AMD EPYC 9755).", "HSE06 single points in our DFT code, with a search for lower electronic states, 2 runs (179 to 180 atoms): 246 to 415 s each on one H100."]}